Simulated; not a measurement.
{"formula": "BaSn(AsO4)2", "space_group": "C2/m", "property": "spin–orbit splittings at the band edges", "method": {"name": "r²SCAN with spin–orbit coupling", "program": "dft", "known_error": "In our tests on 11 semiconductors with no atom heavier than tellurium, r²SCAN's split-off energies were typically 5% under the measured ones (in Carrier and Wei, arXiv:cond-mat/0403409), while its gaps are usually too narrow, and its spin splittings have had only one test against measurement (Sakano et al., arXiv:1205.3005)."}, "notes": ["The bands, and so the gap, were made self-consistent with spin–orbit coupling, with no atom moved.", "The crystal has an inversion, which with time reversal keeps every level twofold, so no band's spins are split.", "Coordinates of k are in the reciprocal axes of the conventional cell.", "The remaining notes are on the crystal's structure and ground state.", "The gap in r²SCAN is typically 20 to 30% too narrow, by our tests."], "values": {"r²SCAN_gap_without_the_coupling_eV": 3.67, "r²SCAN_gap_with_the_coupling_eV": 3.67, "valence_top_at": "zone-boundary point k = (1, 0, 0)", "conduction_bottom_at": "Γ", "valence_spin_splitting_meV": 0, "valence_spin_splitting_coefficient_α_eV_Å": 0, "conduction_spin_splitting_meV": 0, "conduction_spin_splitting_coefficient_α_eV_Å": 0}, "structure": {"cell": {"a": 8.316, "b": 5.51, "c": 7.994, "beta": 94.67}, "sites": [["Ba", "2a", 0, 0, 0], ["Sn", "2c", 0, 0, 0.5], ["As", "4i", 0.3735, 0, 0.7067], ["O", "4i", 0.2425, 0, 0.5352], ["O", "4i", 0.3092, 0, 0.8977], ["O", "8j", 0.0078, 0.249, 0.3077]], "relaxed_in": "r²SCAN", "starting_structure": "a calculated one, made by putting other elements into a structure from the Materials Project or the Crystallography Open Database and relaxing it with the learned potential PET-OMat"}, "ground_state": {"method": "r²SCAN", "program": "dft", "energy_above_hull_meV_per_atom": 0, "magnetic_order": "none"}, "notes_on_the_results": {"notes": ["Without the coupling, neither edge is a threefold level that lies clear of the other bands, so no split-off energy is given."]}, "run_times": {"this_property": ["r²SCAN+SOC single point with band energies (12 atoms, 48 k-points, with a search for the band edges over many further k-points): 14 s on 16 vCPUs (AMD EPYC)."]}}